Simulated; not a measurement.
{"material": "amorphous SiO₂/largely crystalline HfO₂ with an oxide layer of 50% Mo and 50% Tm", "family": "dipole layers between amorphous silica and largely crystalline hafnia", "design": {"dopant": "Mo", "codopant": "Tm", "share": 50}, "added_cations_1e14_per_cm2": {"Mo": 3.63, "Tm": 3.63}, "method": "Learned potentials made this structure. NEP89 quenched the two films, and PET-MAD relaxed them, and then, with every mass set to 25 u, melted the middle of the stack at 5000 K, held it at 3200 K for 4.5 ps, cooled it to 1400 K in 9 ps and then to 100 K, and relaxed it. r²SCAN in our DFT code at 500 eV (PAW, Γ point, dipole correction) then relaxed it for up to 12 steps, towards 0.12 eV/Å. Atoms tagged 0 stayed where the potentials put them, and those tagged 2 moved as one body. The undoped stacks' and crystalline oxides' values were calculated beforehand in our DFT code, with the same PAW files. A threshold shift is the vacuum step of a blank, which is the same stack with a layer of HfO₂, less this stack's. The learned potential is poor for open 4f shells, so it melted Lu in place of Tm, and only the DFT relaxation tells the two apart. There Tm is trivalent, with its 4f electrons held in the core, so their levels are left out of the gap.", "check_against_measurements": "This method missed its check: for six elements, differences between mean shifts were 0.32 V off, where 0.25 was allowed and predicting no change gives 0.44. That supports a large change's direction, and not its size. The other quantities are unchecked. No measured shift was compared for Mo. No measured shift was compared for Tm.", "limits": "There is no silicon channel, gate metal or fixed charge, and the layer was put at the interface by hand. The potentials have no explicit long-range electrostatics. PET-MAD's energies favour large dipoles more than r²SCAN's do, so it probably exaggerates differences between layers. The slab's free faces can set its gap. The melt's height is fixed by an assumed volume for each oxide, which the added thickness mostly repeats.", "note": "This is one small glass. Its step scatters from glass to glass by 0.6 to 1.2 V, depending on the layer, so only the mean of many is a prediction. A state's shares are as our DFT code divides it among the atoms, and another division would give other shares.", "caution": "Some of these results are doubtful; see the notes after them.", "zero_of_the_shifts": "The blank only adds HfO₂ to HfO₂, which should shift nothing, yet its vacuum step lies 0.26 ± 0.05 V from that of the stack with no layer, for an unknown cause. So the zero of these shifts is unsure by about that much, and those from the blank were mostly more negative than the measured ones. This layer's mean shift is negative from the blank and positive from the stack with no layer, so the calculation doesn't show which way it moves a threshold.", "threshold_shift_of_all_cells_V": {"mean": -0.023, "standard_error": 0.073, "cells": 126, "mean_from_the_stack_with_no_layer": 0.239}, "r2SCAN": {"vacuum_step_hafnia_less_silica_eV": -2.316, "slab_gap_eV": 2.836, "highest_filled_state_shares": {"O": 0.95, "Si": 0.0, "Hf": 0.01, "Mo": 0.01, "Tm": 0.04}, "lowest_empty_state_shares": {"O": 0.38, "Si": 0.01, "Hf": 0.02, "Mo": 0.58, "Tm": 0.01}, "threshold_shift_V": 0.854, "largest_force_left_eV_per_angstrom": 0.089, "dopants": {"Mo": {"effective_coordination_number": 3.88, "oxygen_bond_angstrom": 1.779, "share_of_its_oxygens_on_Si": 0.12, "share_of_its_oxygens_on_Hf": 0.31}, "Tm": {"effective_coordination_number": 5.18, "oxygen_bond_angstrom": 2.201, "share_of_its_oxygens_on_Si": 0.14, "share_of_its_oxygens_on_Hf": 0.29}}, "Si_O_Si_bridges": 46, "oxygens_on_one_Si": 4, "O_O_bonds": 0}, "structure_from_the_learned_potentials": {"cell_angstrom": [10.5, 10.5, 30.0], "elements": "O Si O O O O O O O O O O O Si Si Si O O Si Si O O O O Si Si O Si Si O Si O Si O O O O Si O Si Si O O O Si O O O O O Si O O O O O O O Si O Si O Si O O Si Si Si Si O O O Hf O O Hf Hf O O O O O O O O O O O O Hf O O O Hf O Hf O O O O O O Hf O Hf O O Hf Hf Hf O O Hf O O O Hf Hf O O O O Hf O Hf Hf O Hf O Hf O Hf O O Hf Hf O O O Hf O O O Hf O O Mo O O O O O O O Mo Tm Tm O O O Tm O Tm O O O O Mo O Mo", "tags": "01100111000100001100110111110001100100111000001010010110000111100011001111121122222111212221111211212221112211212222112211212122112221122211121211111111111111111111111111", "positions_angstrom": [[9.02, 7.674, 6.057], [9.884, 8.38, 11.327], [3.056, 7.167, 10.748], [6.569, 7.898, 8.667], [5.704, 0.952, 7.708], [6.048, 1.472, 11.839], [7.136, 6.344, 12.741], [2.574, 1.792, 9.614], [7.184, 9.766, 6.119], [5.627, 4.313, 5.491], [6.888, 3.154, 7.375], [3.178, 8.883, 12.584], [9.786, 10.264, 6.016], [10.114, 6.482, 6.395], [3.222, 9.884, 6.337], [6.782, 3.162, 5.747], [1.94, 6.677, 13.165], [5.763, 8.256, 15.379], [4.653, 4.762, 6.756], [9.652, 3.538, 6.031], [5.703, 6.121, 10.393], [0.501, 7.72, 10.366], [3.261, 10.345, 7.889], [5.765, 2.826, 9.732], [5.888, 5.757, 11.969], [1.764, 6.826, 9.854], [2.005, 9.818, 10.166], [0.36, 6.341, 13.284], [9.175, 4.836, 8.653], [6.327, 1.685, 5.257], [5.993, 0.391, 6.184], [6.97, 10.27, 9.904], [3.036, 10.025, 11.434], [0.166, 2.249, 5.89], [3.303, 5.57, 6.332], [0.018, 5.033, 12.44], [5.41, 5.811, 7.722], [2.508, 6.942, 6.749], [4.415, 10.33, 10.645], [5.415, 2.866, 11.317], [7.663, 8.924, 9.329], [2.224, 7.022, 8.341], [3.272, 8.268, 6.256], [9.987, 6.098, 7.987], [8.67, 9.215, 6.547], [1.891, 0.118, 5.716], [8.47, 8.213, 10.56], [4.352, 3.371, 7.593], [0.082, 0.658, 14.629], [10.084, 5.055, 5.584], [0.534, 0.724, 6.419], [9.64, 4.258, 10.082], [1.067, 7.062, 6.037], [2.508, 0.887, 12.146], [6.001, 4.143, 12.079], [8.748, 9.251, 8.169], [8.274, 3.358, 5.175], [9.363, 3.619, 7.614], [5.638, 2.512, 8.181], [3.814, 3.059, 11.517], [5.948, 10.49, 11.163], [4.57, 6.468, 12.746], [0.426, 4.372, 11.032], [4.597, 10.316, 5.617], [0.81, 0.624, 8.049], [6.348, 6.304, 8.922], [2.499, 2.205, 11.187], [3.216, 7.258, 12.345], [2.168, 0.381, 8.938], [7.698, 5.417, 8.917], [9.918, 7.549, 12.733], [1.466, 5.27, 10.176], [0.111, 7.674, 19.388], [9.358, 10.173, 16.744], [9.089, 3.802, 19.056], [2.074, 0.803, 24.392], [2.28, 10.064, 20.319], [9.437, 1.363, 19.729], [3.822, 7.201, 24.824], [3.822, 10.008, 24.764], [7.321, 10.01, 24.772], [7.324, 1.952, 24.823], [3.823, 4.759, 24.77], [7.338, 8.866, 21.22], [7.422, 3.591, 21.124], [2.02, 6.976, 19.391], [9.063, 4.806, 22.816], [5.324, 2.014, 14.952], [9.072, 7.527, 23.008], [9.072, 0.805, 24.394], [5.571, 10.054, 22.811], [5.768, 6.148, 18.924], [0.797, 9.781, 18.603], [7.546, 2.461, 19.328], [0.383, 9.142, 21.017], [2.073, 6.053, 24.396], [2.058, 4.003, 19.151], [3.845, 2.174, 17.504], [9.062, 10.054, 22.81], [5.717, 8.761, 19.227], [7.321, 4.761, 24.778], [5.572, 4.805, 22.815], [5.574, 0.804, 24.396], [5.483, 0.151, 16.865], [5.55, 10.035, 20.738], [3.8, 8.83, 21.143], [3.823, 1.949, 24.822], [0.324, 3.39, 23.296], [0.36, 2.763, 19.262], [2.068, 5.291, 20.749], [2.07, 4.801, 22.814], [0.664, 1.829, 17.384], [3.825, 8.639, 23.293], [2.074, 2.275, 23.005], [5.573, 7.526, 23.011], [2.07, 10.05, 22.809], [4.004, 7.516, 19.21], [9.063, 5.054, 20.737], [0.321, 10.009, 24.762], [0.324, 7.201, 24.822], [0.293, 3.696, 21.119], [1.788, 1.47, 19.93], [0.324, 8.638, 23.292], [7.486, 7.706, 17.392], [7.323, 3.395, 23.299], [8.946, 10.208, 20.719], [7.324, 7.203, 24.825], [3.824, 3.39, 23.296], [7.273, 6.115, 20.986], [5.621, 4.895, 20.666], [0.325, 1.95, 24.821], [9.072, 6.056, 24.4], [5.575, 2.277, 23.01], [3.236, 9.387, 18.683], [7.356, 7.524, 19.461], [5.574, 6.054, 24.4], [9.073, 2.278, 23.008], [0.322, 4.76, 24.767], [9.057, 6.39, 19.202], [3.595, 2.545, 19.478], [3.956, 6.116, 20.762], [2.073, 7.524, 23.007], [3.771, 3.68, 21.176], [7.322, 8.644, 23.296], [10.466, 6.096, 14.847], [10.439, 7.391, 17.307], [9.266, 6.756, 16.112], [0.257, 6.273, 20.985], [7.145, 2.072, 17.394], [7.924, 10.292, 14.246], [9.019, 2.016, 12.833], [1.889, 9.881, 16.082], [1.123, 2.984, 11.422], [4.1, 0.85, 20.443], [9.382, 0.475, 13.397], [6.956, 8.179, 13.606], [5.9, 6.345, 16.683], [9.96, 9.922, 11.885], [7.102, 0.779, 20.369], [8.904, 8.932, 19.254], [3.947, 9.297, 16.552], [6.184, 9.349, 12.21], [7.244, 9.654, 16.364], [8.139, 5.456, 16.353], [8.603, 8.017, 15.093], [5.587, 3.278, 19.353], [5.497, 4.182, 16.517], [5.448, 2.392, 16.586], [4.058, 7.27, 17.233], [0.535, 0.085, 16.995]]}, "structure_after_r2SCAN": {"cell_angstrom": [10.5, 10.5, 30.0], "elements": "O Si O O O O O O O O O O O Si Si Si O O Si Si O O O O Si Si O Si Si O Si O Si O O O O Si O Si Si O O O Si O O O O O Si O O O O O O O Si O Si O Si O O Si Si Si Si O O O Hf O O Hf Hf O O O O O O O O O O O O Hf O O O Hf O Hf O O O O O O Hf O Hf O O Hf Hf Hf O O Hf O O O Hf Hf O O O O Hf O Hf Hf O Hf O Hf O Hf O O Hf Hf O O O Hf O O O Hf O O Mo O O O O O O O Mo Tm Tm O O O Tm O Tm O O O O Mo O Mo", "tags": "01100111000100001100110111110001100100111000001010010110000111100011001111121122222111212221111211212221112211212222112211212122112221122211121211111111111111111111111111", "positions_angstrom": [[9.02, 7.674, 6.057], [9.965, 8.301, 11.332], [3.156, 7.116, 10.698], [6.569, 7.898, 8.667], [5.704, 0.952, 7.708], [6.079, 1.465, 11.869], [7.191, 6.321, 12.764], [2.642, 1.765, 9.617], [7.184, 9.766, 6.119], [5.627, 4.313, 5.491], [6.888, 3.154, 7.375], [3.167, 8.817, 12.57], [9.786, 10.264, 6.016], [10.114, 6.482, 6.395], [3.222, 9.884, 6.337], [6.782, 3.162, 5.747], [2.0, 6.592, 13.059], [6.436, 8.122, 15.56], [4.653, 4.762, 6.756], [9.652, 3.538, 6.031], [5.749, 6.131, 10.411], [0.581, 7.613, 10.413], [3.261, 10.345, 7.889], [5.771, 2.806, 9.734], [5.941, 5.749, 11.982], [1.842, 6.749, 9.855], [2.069, 9.794, 10.154], [0.444, 6.254, 13.263], [9.175, 4.836, 8.653], [6.327, 1.685, 5.257], [5.993, 0.391, 6.184], [7.03, 10.207, 10.014], [3.091, 9.973, 11.433], [0.166, 2.249, 5.89], [3.303, 5.57, 6.332], [0.042, 4.975, 12.408], [5.41, 5.811, 7.722], [2.508, 6.942, 6.749], [4.538, 10.183, 10.764], [5.454, 2.848, 11.323], [7.693, 8.892, 9.35], [2.224, 7.022, 8.341], [3.272, 8.268, 6.256], [9.987, 6.098, 7.987], [8.67, 9.215, 6.547], [1.891, 0.118, 5.716], [8.547, 8.166, 10.563], [4.352, 3.371, 7.593], [0.669, 0.48, 14.569], [10.084, 5.055, 5.584], [0.534, 0.724, 6.419], [9.672, 4.252, 10.068], [1.067, 7.062, 6.037], [2.563, 0.845, 12.131], [6.047, 4.132, 12.069], [8.748, 9.251, 8.169], [8.274, 3.358, 5.175], [9.363, 3.619, 7.614], [5.638, 2.512, 8.181], [3.851, 3.034, 11.544], [6.052, 10.429, 11.314], [4.607, 6.409, 12.743], [0.469, 4.318, 11.003], [4.597, 10.316, 5.617], [0.81, 0.624, 8.049], [6.348, 6.304, 8.922], [2.549, 2.174, 11.189], [3.286, 7.209, 12.298], [2.168, 0.381, 8.938], [7.698, 5.417, 8.917], [9.935, 7.466, 12.766], [1.548, 5.191, 10.166], [0.896, 7.463, 19.493], [10.152, 9.92, 16.809], [9.887, 3.604, 19.248], [2.889, 0.618, 24.58], [3.076, 9.871, 20.524], [10.237, 1.176, 19.962], [4.638, 7.016, 25.011], [4.638, 9.823, 24.952], [8.137, 9.825, 24.96], [8.14, 1.767, 25.01], [4.638, 4.574, 24.957], [8.138, 8.662, 21.407], [8.224, 3.392, 21.321], [2.796, 6.736, 19.538], [9.878, 4.621, 23.004], [6.113, 1.772, 15.172], [9.887, 7.342, 23.196], [9.887, 0.62, 24.582], [6.387, 9.869, 22.998], [6.545, 5.946, 19.102], [1.553, 9.56, 18.748], [8.346, 2.258, 19.524], [1.182, 8.944, 21.186], [2.888, 5.868, 24.584], [2.856, 3.79, 19.34], [4.622, 1.951, 17.72], [9.877, 9.869, 22.998], [6.494, 8.559, 19.42], [8.136, 4.576, 24.965], [6.387, 4.62, 23.003], [6.389, 0.619, 24.583], [6.23, -0.046, 17.107], [6.346, 9.839, 20.922], [4.601, 8.631, 21.339], [4.638, 1.764, 25.01], [1.139, 3.205, 23.484], [1.155, 2.559, 19.435], [2.847, 5.088, 20.924], [2.886, 4.616, 23.001], [1.369, 1.634, 17.561], [4.64, 8.454, 23.481], [2.889, 2.09, 23.192], [6.388, 7.341, 23.198], [2.886, 9.865, 22.997], [4.773, 7.314, 19.39], [9.863, 4.858, 20.92], [1.136, 9.824, 24.949], [1.139, 7.016, 25.01], [1.105, 3.505, 21.308], [2.576, 1.264, 20.1], [1.139, 8.453, 23.48], [8.24, 7.5, 17.566], [8.138, 3.21, 23.487], [9.75, 9.994, 20.893], [8.14, 7.018, 25.012], [4.639, 3.205, 23.484], [8.06, 5.915, 21.174], [6.405, 4.699, 20.843], [1.14, 1.765, 25.009], [9.887, 5.87, 24.587], [6.391, 2.092, 23.198], [3.99, 9.182, 18.885], [8.13, 7.318, 19.651], [6.389, 5.869, 24.588], [9.888, 2.093, 23.196], [1.137, 4.574, 24.955], [9.83, 6.195, 19.392], [4.387, 2.338, 19.674], [4.739, 5.917, 20.948], [2.888, 7.339, 23.194], [4.58, 3.482, 21.37], [8.138, 8.459, 23.484], [10.789, 5.948, 14.852], [11.128, 7.151, 17.414], [9.811, 6.603, 16.3], [1.046, 6.084, 21.149], [7.933, 1.839, 17.604], [8.474, 10.16, 14.412], [9.435, 1.962, 13.052], [2.647, 9.794, 16.199], [1.15, 2.921, 11.394], [4.887, 0.647, 20.646], [9.855, 0.389, 13.469], [7.477, 8.142, 13.647], [6.617, 6.133, 16.838], [10.15, 9.826, 11.883], [7.899, 0.561, 20.526], [9.678, 8.734, 19.42], [4.703, 9.116, 16.701], [6.41, 9.401, 12.455], [7.991, 9.481, 16.513], [8.786, 5.227, 16.578], [9.088, 7.823, 15.25], [6.388, 3.08, 19.553], [6.249, 3.955, 16.729], [6.228, 2.164, 16.799], [4.805, 7.082, 17.427], [1.29, -0.113, 17.168]]}, "notes_on_the_results": {"known_limit": "Where our DFT code holds a lanthanide's 4f shell in the core, it uses pslibrary's PAW files with an added f projector. That projector was set by agreement with VASP, so a repeat in VASP isn't wholly independent. "}, "run_times": ["melt and quench of 2 cells with the learned potential PET-MAD, 64 runs (170 atoms): 2,460 to 6,256 s each on 4 vCPUs (AMD EPYC, Intel Xeon).", "r²SCAN relaxation in our DFT code, 127 runs (170 atoms): 142 to 1,276 s each on 16 vCPUs (AMD EPYC, Intel Xeon).", "HSE06 single point in our DFT code, 4 runs (170 atoms): 620 to 1,234 s each on 16 vCPUs (AMD EPYC, Intel Xeon)."]}